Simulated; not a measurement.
{"formula": "Ti3V", "space_group": "Fm-3m", "property": "orbital make-up of the electronic states", "method": {"name": "r²SCAN, with Löwdin's projections of the states", "program": "our DFT code", "known_error": "In our tests on 61 crystals, our DFT code and VASP agreed within 0.05 eV on a centre and 1 point on a share nine times in ten, but another choice of orbitals often changes a share by 10 to 60% of itself, and typically moves a centre by 0.1 eV, or by 0.3 for an early metal's d and 0.7 for a metal's p."}, "notes": ["Our DFT code projects the states on free atoms' orbitals, made orthogonal by Löwdin's method, and our own script averages over energy, so counts and shares are approximate.", "A shell's centre is the mean energy of the middle 80% of its filled states, over all its element's atoms, and its marks are the means around their 10% and 90% points. Its count includes its share of the bonds, so a formally empty shell has one too.", "Energies are from the Fermi level, and states are counted down to −17 eV. A shell may have gaps between its marks, so its centre is a mean and needn't be a level. Weight in a distant band can pull a mark far out, and the centre too.", "Densities of states are of both spins, and are converged to about 5%, except beside narrow peaks and in dips. Those at the Fermi level are averaged over about 0.1 eV, so beside a steep edge they take in its tail.", "The rest of the states lies in shells that aren't named, such as most elements' outer s, or in no orbital, as between the atoms. Most metals' empty p shells aren't projected on, so their neighbours' counts and shares take in part of that weight.", "The remaining notes are on the crystal's structure and ground state.", "r²SCAN can give a metal moments that are too large, or that the real one lacks, and can choose the wrong order."], "values": {"filled_shells": {"Ti 3d": {"electrons_per_atom": 3.0, "centre_eV": -1.06, "lower_mark_eV": -2.3, "upper_mark_eV": -0.2}, "V 3d": {"electrons_per_atom": 3.9, "centre_eV": -1.23, "lower_mark_eV": -2.2, "upper_mark_eV": -0.5}}, "states_at_the_fermi_level_per_eV_per_atom": 0.9, "mean_states_per_eV_per_atom_in_ranges_from_the_fermi_level": {"−1.5 to 0 eV": 1.58, "−0.3 to 0 eV": 1.35, "0 to 0.3 eV": 0.6, "0 to 1.5 eV": 1.02}, "shares_at_the_fermi_level_percent": {"Ti 3d": 63, "V 3d": 10, "the rest": 27}, "states_at_the_fermi_level_per_eV_per_atom_of_its_element": {"Ti 3d": 0.76, "V 3d": 0.37}}, "structure": {"cell": {"a": 6.462}, "sites": [["Ti", "4a", 0, 0, 0], ["Ti", "8c", 0.25, 0.25, 0.25], ["V", "4b", 0.5, 0.5, 0.5]], "relaxed_in": "r²SCAN", "starting_structure": "a calculated one from the Open Quantum Materials Database"}, "ground_state": {"method": "r²SCAN", "program": "our DFT code", "energy_above_hull_meV_per_atom": 0, "magnetic_order": "ferrimagnetic"}, "notes_on_the_results": {"notes": ["Within 1.5 eV of the Fermi level the density of states, per eV and atom and averaged over about 0.1 eV, is highest (2.23) at −0.65 eV. It stays above half of that from −1.33 to −0.03 eV. Within 1.5 eV of the Fermi level it is lowest (0.53) at +0.25 eV.", "The remaining notes are on the crystal's structure and ground state.", "The crystal's relaxation began in space group Pmmn with 8 atoms in the primitive cell, and ended within 0.03 Å of the higher symmetry of space group Fm-3m."]}, "run_times": {"this_property": ["Our DFT code, r²SCAN single point with density of states (8 atoms, 384 k-points, 2,250-point k-mesh for the density of states, spin-polarised): 43 s on 16 vCPUs (AMD EPYC)."]}}